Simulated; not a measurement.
{"formula": "La2Pd4AlSi3", "space_group": "P-4m2", "property": "Bader charges", "method": {"name": "r²SCAN, with Bader's analysis of the density", "program": "our DFT code", "known_error": "In our tests on over 100 crystals, our DFT code's and VASP's mean charges of an element differed by 0.01 e in the median, and by about 0.3 e at most, in perchlorates, where our DFT code's match a calculation with all the electrons."}, "notes": ["Sites are numbered by element in the order of the structure's list, and are given only where an element's atoms differ by 0.05 e or more.", "A Bader charge is not an oxidation state: in a salt it's usually smaller, and in an alloy it also counts how the atoms share the space.", "Our own script averages the atoms' charges, and gives any maximum of the density on a bond between two like atoms of a non-metal or metalloid to those atoms.", "Electrons between the atoms, as in an electride, count as an atom's unless the density has a maximum there."], "structure": {"cell": {"a": 4.282, "c": 10.153}, "sites": [["La", "2g", 0, 0.5, 0.2496], ["Pd", "1a", 0, 0, 0], ["Pd", "1b", 0.5, 0.5, 0], ["Pd", "2g", 0, 0.5, 0.6303], ["Al", "1c", 0.5, 0.5, 0.5], ["Si", "1d", 0, 0, 0.5], ["Si", "2g", 0, 0.5, 0.8742]], "relaxed_in": "r²SCAN", "starting_structure": "a calculated one from the Alexandria database"}, "values": {"mean_charges_e": {"La": 1.59, "Pd": -1.24, "Al": 1.56, "Si": 0.07}, "charges_of_unlike_sites_e": {"Pd1": -0.79, "Pd2": -0.79, "Pd3": -1.69, "Si1": -0.03, "Si2": 0.13}, "mean_basin_volumes_Å3": {"La": 20.9, "Pd": 21.8, "Al": 8.8, "Si": 16.2}}, "ground_state": {"method": "r²SCAN", "program": "our DFT code", "energy_above_hull_meV_per_atom": 22, "magnetic_order": "none"}, "run_times": {"this_property": ["Our DFT code, r²SCAN single point with Bader charges (10 atoms, 486 k-points): 36 s on 4 vCPUs (AMD EPYC)."]}}